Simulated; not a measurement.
{"formula": "NaAc2InTe4", "space_group": "P2/m", "property": "Bader charges", "method": {"name": "r²SCAN+rVV10, with Bader's analysis of the density", "program": "our DFT code", "known_error": "In our tests on over 100 crystals, our DFT code's and VASP's mean charges of an element differed by 0.01 e in the median, and by about 0.3 e at most, in perchlorates, where our DFT code's match a calculation with all the electrons."}, "notes": ["Sites are numbered by element in the order of the structure's list, and are given only where an element's atoms differ by 0.05 e or more.", "A Bader charge is not an oxidation state: in a salt it's usually smaller, and in an alloy it also counts how the atoms share the space.", "Our own script averages the atoms' charges, and gives any maximum of the density on a bond between two like atoms of a non-metal or metalloid to those atoms.", "The values leave out spin–orbit coupling.", "The remaining notes are on the crystal's structure and ground state.", "Without spin–orbit coupling, a narrow gap in r²SCAN+rVV10 of a compound of Sb, Te, Hg or Tl can be too wide as well as too narrow."], "structure": {"cell": {"a": 8.247, "b": 4.756, "c": 8.214, "beta": 109.59}, "sites": [["Na", "1a", 0, 0, 0], ["In", "1e", 0.5, 0.5, 0], ["Ac", "1f", 0, 0.5, 0.5], ["Ac", "1g", 0.5, 0, 0.5], ["Te", "2m", 0.2463, 0, 0.7425], ["Te", "2n", 0.2498, 0.5, 0.2548]], "relaxed_in": "r²SCAN+rVV10", "starting_structure": "a calculated one from the Alexandria database"}, "values": {"mean_charges_e": {"Na": 0.87, "In": 0.52, "Ac": 1.9, "Te": -1.29}, "charges_of_unlike_sites_e": {"Te1": -1.26, "Te2": -1.33}, "mean_basin_volumes_Å3": {"Na": 11.2, "In": 30.2, "Ac": 27.7, "Te": 51.7}}, "ground_state": {"method": "r²SCAN+rVV10", "program": "our DFT code", "energy_above_hull_meV_per_atom": 67, "magnetic_order": "none"}, "run_times": {"this_property": ["Our DFT code, r²SCAN+rVV10 single point with Bader charges (8 atoms, 120 k-points): 61 s on 4 vCPUs (Intel Xeon)."]}}